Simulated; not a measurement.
{"formula": "CoCuP", "space_group": "P4/nmm", "property": "magnetic ground state among collinear orders", "method": {"name": "r²SCAN", "program": "dft", "known_error": "On metals of V to Ni other than oxides and halides in our tests, it told rightly whether a magnet has a net moment or is an antiferromagnet in 82 of 96, made strong magnets' net moments 14% too large on average, and gave moments to 13 of 22 that have no magnetic order. Its competing phases and elements may have used any of our builds. Put on one zero, their energies agreed within 0.13 meV per atom in nine of ten, but about one magnetic run in fifty ended in another state."}, "notes": ["The moments are spins alone, and a site's is that within a sphere whose radius is about 0.4 of its atom's shortest bond.", "The polarisation is averaged over about 0.1 eV.", "Moments that are too large can reverse the polarisation's sign, as they do in iron.", "r²SCAN puts the magnetic metals Cr, Fe and Co too low in energy beside many of their compounds, so one that has been made can seem unstable, most of all where that element is among its competing phases.", "In our tests r²SCAN made most magnetic metals' net moments too large, a few by over half. A weak moment can be several times too large, and even a large one may not be real."], "caution": "Some of these results are doubtful; see the notes after them.", "values": {"magnetic_order": "ferromagnetic", "kind_of_order_is_decided_in_this_method": true, "net_moment_μB_per_formula_unit": 0.42, "magnetisation_T": 0.14, "site_moments_μB": {"Co": 0.41}, "spin_polarisation_at_fermi_level_percent": 39, "list_of_orders": [{"order": "parallel spins", "energy_meV_per_magnetic_atom": 0}, {"order": "spins opposed in none of the Co–Co pairs at 2.54 Å and all at 5.46 Å", "energy_meV_per_magnetic_atom": 7.5}, {"order": "spins opposed in half of the Co–Co pairs at 2.54 Å and none at 5.46 Å (0.3 μB on Co)", "energy_meV_per_magnetic_atom": 10.1}, {"order": "spins opposed in 1/4 of the Co–Co pairs at 2.54 Å and none at 5.46 Å (0.3 μB on Co)", "energy_meV_per_magnetic_atom": 11.2}]}, "structure": {"origin_choice": 2, "cell": {"a": 3.599, "c": 5.463}, "sites": [["Co", "2a", 0.75, 0.25, 0], ["Cu", "2c", 0.25, 0.25, 0.3481], ["P", "2c", 0.25, 0.25, 0.7608]], "relaxed_in": "r²SCAN", "starting_structure": "a guess, made by putting other elements into a known structure and scaling its cell"}, "ground_state": {"method": "r²SCAN", "program": "dft", "energy_above_hull_meV_per_atom": 76}, "notes_on_the_results": {"notes": ["By their coarse meshes of k-points, the list's energies can be several meV off.", "DFT often gives a metal weak moments that the real one lacks, so this one's may not be real.", "This is the lowest state found from 11 collinear starts. The list's distances and energies, per Co, are from rougher runs with fewer k-points, on the structure relaxed from parallel spins. With the two compared states relaxed and with the full k-points, the best other state lies 8.3 meV per Co higher. The list leaves out further states, from +14.5 up."]}}